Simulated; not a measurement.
{"formula": "MgS", "space_group": "Fm-3m", "property": "the optical frequencies, with the atoms that move in each", "method": {"name": "lattice dynamics at Γ, starting from the crystal as relaxed in revPBE+D3", "program": "our DFT code", "run_in": "revPBE+D3", "as_run": ["Our DFT code calculated the vibrations at Γ by perturbation theory in revPBE+D3, for the relaxed crystal."], "in_general": "The harmonic frequencies at the zone centre of the primitive cell are calculated in the ground state's own method and magnetic order, for a metal or an insulator. They leave out the longitudinal shift, anharmonicity and the rest of the zone, so they can't show that a crystal is stable. Against 15 or more crystals' measurements, r²SCAN's and HSE06's highest frequency was typically 2 or 3% off, more if soft. Our DFT code gives the force constants, or VASP the forces on displaced atoms, from which our own scripts take them. The scripts impose the crystal's symmetry and the acoustic sum rule, and find the modes."}, "notes": ["Our DFT code calculated the vibrations at Γ by perturbation theory in revPBE+D3, for the relaxed crystal."], "values": {"lowest_optical_vibration_at_Γ_in_cm⁻¹": 271, "highest_vibration_at_Γ_without_the_longitudinal_shift_in_cm⁻¹": 271}, "structure": {"cell": {"a": 5.122}, "sites": [["Mg", "4a", 0, 0, 0], ["S", "4b", 0.5, 0.5, 0.5]], "relaxed_in": "revPBE+D3", "starting_structure": "a measured one from the Crystallography Open Database"}, "notes_on_the_results": {"notes": ["Optical vibrations at Γ in cm⁻¹: 271 (×3). Its kinetic energy is 57% Mg and 43% S. In a polar crystal these are the transverse frequencies.", "Each element's frequency in cm⁻¹, if one of its atoms moved in every primitive cell, all in step, with the other atoms held, as a root mean square over sites and directions: Mg 204 and S 178. That leaves out the forces between an atom and its own copies, the nearest 3.6 Å away, so an atom that moved alone could be far faster. The root mean square of all the frequencies at Γ, with the three acoustic ones as zero, is 192 cm⁻¹."]}, "run_times": {"this_calculation": ["Our DFT code, revPBE+D3 DFPT Γ-point phonons with their ground state (2 atoms, 7×7×7 k-mesh): 6 s on 4 vCPUs (Intel Xeon)."]}}